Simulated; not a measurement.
{"formula": "BaPd2P2", "space_group": "P4/mmm", "property": "Bader charges", "method": {"name": "r²SCAN, with Bader's analysis of the density", "program": "our DFT code", "known_error": "In our tests on over 100 crystals, our DFT code's and VASP's mean charges of an element differed by 0.01 e in the median, and by about 0.3 e at most, in perchlorates, where our DFT code's match a calculation with all the electrons."}, "notes": ["A Bader charge is not an oxidation state: in a salt it's usually smaller, and in an alloy it also counts how the atoms share the space.", "Our own script averages the atoms' charges, and gives any maximum of the density on a bond between two like atoms of a non-metal or metalloid to those atoms.", "Electrons between the atoms, as in an electride, count as an atom's unless the density has a maximum there."], "caution": "The crystal's structure or ground state is in some doubt; see the notes after the results.", "structure": {"cell": {"a": 4.277, "c": 5.727}, "sites": [["Ba", "1a", 0, 0, 0], ["Pd", "2e", 0, 0.5, 0.5], ["P", "2h", 0.5, 0.5, 0.2931]], "relaxed_in": "r²SCAN", "starting_structure": "a calculated one from the Materials Project"}, "values": {"mean_charges_e": {"Ba": 1.39, "Pd": -0.17, "P": -0.52}, "mean_basin_volumes_Å3": {"Ba": 25.9, "Pd": 19.1, "P": 20.3}}, "ground_state": {"method": "r²SCAN", "program": "our DFT code", "energy_above_hull_meV_per_atom": 0, "magnetic_order": "none"}, "notes_on_the_results": {"notes": ["The remaining notes are on the crystal's structure and ground state.", "Learned potentials relaxed some other structures of this formula and put them higher, and DFT didn't calculate them, so one may still be lower."]}, "run_times": {"this_property": ["Our DFT code, r²SCAN single point with Bader charges (5 atoms, 768 k-points): 8 s on 4 vCPUs (AMD EPYC)."]}}